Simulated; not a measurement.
{"subject": "Segregation of F to the coincidence interface of Ru(0001) with Ti(0001)", "series": ["Guests at the coincidence interface of Ru(0001) with Ti(0001), in which the guest changes", "F at the interfaces of Ru (hcp), in which the other material or the faces that meet changes"], "method": "Plane-wave PAW r²SCAN, at a cutoff of 570 eV, with no spin–orbit coupling, zero-point energy or entropy. The periodic cell has 148 sites and one guest for every 1.01 nm² of the interface, 10.8 Å from its images. Its size is fixed, and its second interface, whose atoms are held, is 12.8 Å away across the Ru. The learned potential PET-MAD proposed forms at the interface from 72 starts. r²SCAN relaxed 6 of those forms, mostly the likeliest to be lowest. The perfect crystal, in a cell of 96 sites, was searched likewise. The starts had the guest both on sites and in holes, and an atom that it replaces goes to the perfect crystal. A guest beside a vacancy wasn't tried, and a large one may lie lower there. Nor was it tried on the sites of the Ti or inside that, where it may lie lower. Relaxations ran to 0.015 eV/Å, looser than the program's default, on 4 k-points with a Gaussian smearing of 0.25 eV. Each energy is a single point on 25 k-points, at a smearing of 0.15 eV, with a search for lower electronic states, extrapolated to no smearing. In those the program solves a few k-points and interpolates to the rest, which isn't its default, and the search's trials take a coarser mesh. The other cells' meshes are about as dense. The other methods are such single points on r²SCAN's lowest structures, scaled to their own volume of Ru: PBEsol (510 eV, lengths × 0.9954) and RPBE (510 eV, lengths × 1.0116). Neighbours are an element's atoms up to 1.25 times as far as its nearest. A Bader charge is left out where the program warned that the basins are ill-defined. A segregation energy is a form's energy less that of the guest's lowest form in the perfect crystal, so a negative one means that the interface binds it. Whether the guest would dissolve or precipitate isn't tested.", "known_errors": "In our tests on 6 cases at interfaces, twice the area moved the lowest segregation energy by 0.04 eV on average (8% of the mean size, and at most 0.11 eV), and the change in the work of separation by 0.07 eV on average (8% of the mean size, and at most 0.18 eV). Harder searches on other potentials found a form over 0.05 eV lower, in the bulk or at the interface, in none of 20 random cases, and on the faces in 4 of 20. None of those tests had a compound wire or SiO2. ", "lab_check": "Too few measurements could be compared to pass or fail our segregation energies at interfaces. Against the only one, a loosely measured enthalpy at Al's interface with Al₂O₃, r²SCAN bound the guest too weakly, by 57% of the measured size.", "clean_interface": {"method": "r²SCAN", "surface_cells_of_wire_and_partner": [16, 13], "angle_between_their_shortest_lattice_vectors_deg": 13.9, "wire_strain_percent": 0, "partner_principal_strains_percent": [2.2, 2.2], "wire_thickness_A": 12.8, "partner_thickness_A": 9.0, "wire_atoms_in_a_full_layer": 16, "wire_atoms_added_at_the_interface": 0, "wires_outer_layers": [{"atoms": 16, "spacing_from_the_partners_first_layer_A": 2.14}], "pairs_across_the_interface": {"Ru-Ti": {"shortest_A": 2.32, "within_3.67_A": {"pairs_per_nm2": 53.3, "mean_A": 2.91}}}, "work_of_separation_J_m2": 5.01, "work_of_parting_one_layer_within_the_wire_J_m2": 4.37, "found_by": "learned potentials' searches over translations and the number of the wire's atoms, with the lowest forms relaxed in r²SCAN. The orientation and termination were chosen, and the interface was kept sharp."}, "doubts": ["Some of these results are doubtful; see the notes after them."], "in_the_perfect_crystal": [{"form": "in place of Ru", "r²SCAN": {"site_without_the_guest": {"neighbours": "12 Ru at a mean 2.67 Å", "Voronoi_volume_A3": 13.5}, "guest_off_that_site_A": 0.73, "guest_to_neighbours_A": {"Ru": [2.14, 2.15, 2.15]}, "guest_Voronoi_volume_A3": 13.5, "largest_move_of_the_host_A": 0.06, "guest_Bader_charge_e": -0.68, "guest_Hirshfeld_moment_muB": 0.0}, "PBEsol": {"guest_Hirshfeld_moment_muB": 0.0}, "RPBE": {"guest_Hirshfeld_moment_muB": 0.0}}, {"form": "interstitial", "r²SCAN": {"nearest_site_of_the_clean_cell_A": 1.68, "guest_to_neighbours_A": {"Ru": [1.99, 1.99, 1.99, 2.32, 2.32, 2.32]}, "guest_Voronoi_volume_A3": 9.9, "largest_move_of_the_host_A": 0.3, "guest_Bader_charge_e": -0.73, "guest_Hirshfeld_moment_muB": 0.0, "above_the_lowest_eV": 1.62}}], "at_the_interface": [{"form": "interstitial, 1.5 Å from the plane, towards the Ti", "such_places_per_nm2": 0.99, "r²SCAN": {"nearest_site_of_the_clean_cell_A": 1.87, "guest_to_neighbours_A": {"Ti": [2.0, 2.01, 2.01, 2.01]}, "guest_Voronoi_volume_A3": 12.1, "largest_move_of_the_host_A": 0.15, "guest_Hirshfeld_moment_muB": 0.0, "segregation_energy_eV": -5.47}, "PBEsol": {"guest_Hirshfeld_moment_muB": 0.0}, "RPBE": {"guest_Hirshfeld_moment_muB": 0.0}}, {"form": "interstitial, 1.5 Å from the plane, towards the Ti", "such_places_per_nm2": 2.96, "r²SCAN": {"nearest_site_of_the_clean_cell_A": 1.54, "guest_to_neighbours_A": {"Ti": [1.99, 2.0, 2.01, 2.04]}, "guest_Voronoi_volume_A3": 12.0, "largest_move_of_the_host_A": 0.46, "guest_Hirshfeld_moment_muB": 0.0, "segregation_energy_eV": -5.27}}, {"form": "interstitial, 1.5 Å from the plane, towards the Ti", "such_places_per_nm2": 2.96, "r²SCAN": {"nearest_site_of_the_clean_cell_A": 1.31, "guest_to_neighbours_A": {"Ti": [1.99, 2.01, 2.02, 2.03]}, "guest_Voronoi_volume_A3": 12.2, "largest_move_of_the_host_A": 0.74, "guest_Hirshfeld_moment_muB": 0.01, "segregation_energy_eV": -5.14}}, {"form": "interstitial, 1.6 Å from the plane, towards the Ti", "such_places_per_nm2": 2.96, "r²SCAN": {"nearest_site_of_the_clean_cell_A": 1.73, "guest_to_neighbours_A": {"Ti": [1.97, 1.98, 1.99, 2.02]}, "guest_Voronoi_volume_A3": 11.7, "largest_move_of_the_host_A": 0.25, "guest_Hirshfeld_moment_muB": 0.0, "segregation_energy_eV": -4.99}}], "lowest_form": {"segregation_energy_eV": {"r²SCAN": -5.47, "PBEsol": -5.62, "RPBE": -5.09}, "agreement": "The methods agree on the sign. In r²SCAN, PBEsol and RPBE the interface binds the guest. They span 0.53 eV, or 9% of the largest."}, "cohesion": {"method": "The cell is parted between its two materials by 13 Å of vacuum, with a dipole correction, and relaxed. The change in the work of separation is the guest's energy on the faces less that in its lowest form at the interface (Rice and Wang's measure), so a positive one strengthens it and a negative one embrittles it. This is ideal brittle parting, with no plasticity, and it matters only as far as the guest gathers there. r²SCAN relaxed 7 of the potential's forms on the faces. The two materials stay joined at the cell's second interface.", "lab_check": "This sort missed its lab check, of the sign of a guest's effect on adhesion. With the guest in the lowest form that counted on either face, r²SCAN (in some cases r²SCAN+rVV10) had the right sign in 12 of 13 cases where it lowers a measured adhesion, and in 6 of 11 where it raises one (3 of 11 before we found values on oxides' faces unsound, and stopped counting them). With the guest kept on the wire's face those were 9 of 13 and 9 of 11. Most of the measurements are loose, and a bare face can be far more reactive than a real one.", "doubts": ["Some of these results are doubtful; see the notes after them."], "with_the_guest_on_the_face_of_the_wire": {"form": "added, 1.6 Å beyond the outermost plane of the face of Ru", "r²SCAN": {"guest_to_neighbours_A": {"Ru": [2.25, 2.25, 2.26]}, "largest_move_of_the_host_A": 0.04, "guest_Bader_charge_e": -0.67, "guest_Hirshfeld_moment_muB": 0.0, "change_in_work_function_eV": 0.13, "segregation_energy_eV": -5.07}, "PBEsol": {"guest_Hirshfeld_moment_muB": 0.0}, "RPBE": {"guest_Hirshfeld_moment_muB": 0.0}, "change_in_work_of_separation_eV_per_guest": {"r²SCAN": 0.4, "PBEsol": 0.32, "RPBE": 0.11}, "at_this_coverage": {"r²SCAN": {"J_m2": 0.06, "percent_of_the_clean_work": 1.3}}, "agreement": "The methods agree on the sign. In r²SCAN, PBEsol and RPBE it raises the work of this parting, which isn't the easiest. They span 0.29 eV, or 72% of the largest."}, "with_the_guest_on_the_face_of_the_other_material": {"form": "added, 1.2 Å beyond the outermost plane of the face of Ti", "r²SCAN": {"guest_to_neighbours_A": {"Ti": [2.09, 2.09, 2.09]}, "largest_move_of_the_host_A": 0.13, "guest_Hirshfeld_moment_muB": 0.05, "change_in_work_function_eV": -0.04, "segregation_energy_eV": -7.55}, "PBEsol": {"guest_Hirshfeld_moment_muB": 0.02}, "RPBE": {"guest_Hirshfeld_moment_muB": 0.03}, "change_in_work_of_separation_eV_per_guest": {"r²SCAN": -2.08, "PBEsol": -2.2, "RPBE": -2.28}, "at_this_coverage": {"r²SCAN": {"J_m2": -0.33, "percent_of_the_clean_work": -6.6}}, "agreement": "The methods agree on the sign. In r²SCAN, PBEsol and RPBE it lowers the work of separation of the interface. They span 0.20 eV, or 9% of the largest."}, "notes_on_the_results": {"doubts": ["In r²SCAN, PBEsol and RPBE, on the faces, the cell without the guest is magnetic, and the guest can change its moments.", "The clean Ru parts more easily within itself, so this isn't where the joint would break, and its own atoms may also gain by staying on the other face."]}}, "structure": {"about": "The lowest form at the interface, relaxed in r²SCAN, in Å, from the guest outwards. The interface is normal to z.", "cell": [[10.817, 0.0, 0.0], [-5.408, 9.368, 0.0], [-5.408, 3.123, 21.861]], "atoms": "F 0.00 0.00 0.00; Ti 0.00 0.00 2.00; Ti 0.61 -1.87 -0.43; Ti 1.31 1.47 -0.43; Ti -1.92 0.41 -0.44; Ru -1.30 0.84 -2.65; Ru -0.07 -1.55 -2.65; Ru 1.39 0.71 -2.65; Ti -2.46 -2.46 -0.37; Ti 3.36 -0.90 -0.37; Ti -0.90 3.37 -0.37; Ti -2.10 2.18 1.91; Ti 2.94 0.73 1.92; Ti -0.84 -2.91 1.92; Ti -2.97 -0.72 1.92; Ti 2.11 -2.21 1.92; Ti 0.85 2.93 1.92; Ru -2.74 -1.50 -2.54; Ru 0.07 3.13 -2.54; Ru 2.68 -1.62 -2.54; Ti -1.71 0.47 4.19; Ti 0.45 -1.72 4.19; Ti 1.27 1.25 4.19; Ti -0.37 -4.62 -0.40; Ti 4.19 1.99 -0.40; Ti -3.81 2.64 -0.40; Ti -4.69 -0.27 -0.41; Ti 2.59 -3.93 -0.40; Ti 2.11 4.21 -0.40; Ru 0.00 0.00 -4.75; Ru -4.00 0.83 -2.50; Ru 1.29 -3.89 -2.50; Ru 2.73 3.06 -2.50; Ru -2.65 3.16 -2.51; Ru -1.41 -3.88 -2.51; Ru 4.07 0.72 -2.51; Ti -2.45 -2.38 4.20; Ti 3.29 -0.93 4.20; Ti -0.83 3.31 4.20; Ru -2.70 0.02 -4.72; Ru 1.37 2.33 -4.71; Ru 1.34 -2.35 -4.71; Ru -1.34 2.37 -4.73; Ru -1.37 -2.35 -4.73; Ru 2.73 -0.02 -4.73; Ti -4.99 1.45 1.89; Ti 4.98 -1.44 1.95; Ru 5.41 -1.59 -2.53; Ru 4.09 -3.89 -2.53; Ti -3.74 2.64 4.22; Ti -4.60 -0.25 4.22; Ti 2.52 -3.86 4.22; Ti 2.09 4.11 4.22; Ti 5.41 -3.12 -0.32; Ti -4.16 4.33 1.89; Ti 4.17 -4.33 1.95; Ti 0.00 0.00 6.44; Ru -4.04 2.36 -4.68; Ru -0.01 -4.68 -4.68; Ru 4.07 2.33 -4.68; Ru 4.06 -2.34 -4.69; Ru -5.40 3.12 -2.56; Ru -1.35 0.79 -6.83; Ru 0.00 -1.57 -6.83; Ru 1.37 0.78 -6.83; Ru 2.70 -4.67 -4.68; Ti -2.09 2.07 6.52; Ti 2.84 0.78 6.52; Ti -0.75 -2.84 6.52; Ru 5.43 0.00 -4.68; Ti 0.93 2.93 6.50; Ti -3.01 -0.66 6.50; Ti 2.08 -2.27 6.50; Ru -2.71 -1.56 -6.81; Ru 0.01 3.13 -6.81; Ru 2.71 -1.57 -6.81; Ti 5.41 -3.12 4.25; Ru -4.06 0.79 -6.80; Ru 1.35 -3.91 -6.80; Ru 2.72 3.12 -6.80; Ru -2.70 3.13 -6.80; Ru -1.36 -3.91 -6.80; Ru 4.07 0.78 -6.80; Ti -6.66 1.92 4.23; Ti -7.07 3.60 1.90; Ti 7.08 -3.59 1.95; Ru 6.74 -3.88 -2.53; Ti -1.21 4.87 6.50; Ti -3.61 -3.48 6.50; Ti 4.82 -1.39 6.50; Ti -5.06 1.47 6.51; Ru 6.77 -2.34 -4.69; Ru 5.42 -4.69 -4.69; Ti -5.82 4.80 4.22; Ru -1.33 0.76 8.63; Ru 1.32 0.77 8.63; Ru 0.01 -1.53 8.63; Ti -4.15 4.25 6.51; Ru 4.06 -3.90 -6.80; Ru 5.41 -1.56 -6.80; Ru 0.00 0.00 -8.96; Ru -0.07 3.11 8.65; Ru -2.66 -1.62 8.65; Ru 2.73 -1.50 8.65; Ru -5.40 3.12 -6.81; Ru -2.70 -0.01 -8.96; Ru 1.36 -2.34 -8.96; Ru 1.34 2.35 -8.96; Ru -1.35 2.34 -8.97; Ru -1.35 -2.34 -8.97; Ru 2.70 0.00 -8.97; Ru -3.99 0.78 8.62; Ru -2.72 3.19 8.61; Ru -4.05 2.33 -8.94; Ru 0.01 -4.68 -8.94; Ru 4.05 2.34 -8.94; Ru 4.06 -2.34 -8.96; Ti -7.01 3.65 6.51; Ru -5.31 -1.59 8.71; Ru 6.76 -3.90 -6.80; Ru -1.38 5.57 8.71; Ru 5.40 -0.01 -8.95; Ru 2.72 -4.68 -8.95; Ru 8.11 -4.70 -4.68; Ru -5.41 3.12 8.66; Ru -1.35 -0.78 10.79; Ru 1.36 -0.78 10.79; Ru 0.00 1.56 10.79; Ru -6.69 0.76 8.61; Ru -4.09 5.52 8.62; Ru -2.69 1.58 10.78; Ru 2.72 1.54 10.78; Ru -0.02 -3.13 10.78; Ru 5.41 -4.68 -8.96; Ru 6.76 -2.34 -8.96; Ru -4.03 -0.77 10.82; Ru 1.35 3.88 10.82; Ru 2.69 -3.11 10.82; Ru -1.36 3.92 10.81; Ru -5.39 1.56 10.78; Ru -4.06 3.92 10.78; Ru -6.82 5.41 8.61; Ru -8.15 3.07 8.62; Ru 5.41 -3.12 10.83; Ru -6.74 -0.78 10.81; Ru 8.11 -4.68 -8.95; Ru -6.77 3.89 10.78; Ru -9.54 5.39 8.71; Ru -8.12 6.23 10.81"}, "notes_on_the_results": {"doubts": ["Some forms at the interface were set aside, since their host stayed below the clean cell's energy without the guest. So that cell isn't its own lowest form.", "A form at the interface that relaxed about 0.4 eV lower isn't counted, since in it the guest had moved into a grain."]}, "run_times": ["relaxations with the learned potential PET-MAD, which propose the guest's sites, 4 runs (96 to 148 atoms): 73 to 459 s each on 16 vCPUs (AMD EPYC, Intel Xeon).", "r²SCAN relaxation, 6 runs (96 to 97 atoms): 98 to 581 s each on 8 vCPUs (AMD EPYC).", "r²SCAN single point, with a search for lower electronic states, in the DFT code, 3 runs (96 to 97 atoms): 32 to 35 s each on one H200.", "PBEsol stresses of the perfect crystal, for its lattice, in the DFT code (2 atoms): 13 s on 16 vCPUs (AMD EPYC).", "PBEsol single point, with a search for lower electronic states, in the DFT code, 2 runs (96 atoms): 569 to 677 s each on 8 vCPUs (AMD EPYC).", "RPBE stresses of the perfect crystal, for its lattice, in the DFT code (2 atoms): 13 s on 16 vCPUs (AMD EPYC).", "RPBE single point, with a search for lower electronic states, in the DFT code, 2 runs (96 atoms): 547 to 587 s each on 8 vCPUs (AMD EPYC).", "r²SCAN relaxation, 10 runs (148 to 149 atoms): 242 to 868 s each on 16 vCPUs (AMD EPYC, AMD EPYC 9755).", "r²SCAN single point, with a search for lower electronic states, in the DFT code, in which at least one calculation stopped for want of memory: 90 s on 16 vCPUs (AMD EPYC).", "r²SCAN single point, with a search for lower electronic states, in the DFT code (148 atoms): 2,161 s on 32 vCPUs (AMD EPYC).", "r²SCAN relaxation, 10 runs (148 to 149 atoms): 15 to 43 s each on one H100.", "r²SCAN single point, with a search for lower electronic states, in the DFT code, 8 runs (148 to 149 atoms): 62 to 185 s each on one H100.", "PBEsol single point, with a search for lower electronic states, in the DFT code, 6 runs (148 to 149 atoms): 47 to 91 s each on one H100.", "RPBE single point, with a search for lower electronic states, in the DFT code, 6 runs (148 to 149 atoms): 39 to 91 s each on one H100."]}